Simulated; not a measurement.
{"formula": "GdAuZn2", "space_group": "Cmcm", "property": "Mössbauer parameters", "of": {"nucleus": "197Au"}, "method": {"name": "r²SCAN", "program": "dft", "known_error": "Those of linear gold(I) were 11 to 38% too small, and those of square-planar gold(III) up to 1.9 mm/s off, most of all where the measured one is near zero. These runs use the DFT code's usual PAW data, as the ground state did."}, "notes": ["The hyperfine field rests on the calculated magnetic order, leaves out its orbital and dipolar parts, which can be as large, and isn't given as a value. It has hardly been tested at this nucleus, and may be several times off.", "Spin–orbit coupling is left out, which can move the gradients at and beside Gd and Au. In our tests it moved some heavy elements' by next to nothing, and Bi's in Bi₂Se₃ by over half.", "The gradients are those of the magnetic state, whose order, uneven filling of the orbitals or slight distortion can give a site a gradient or an asymmetry that the structure's symmetry forbids.", "Where the asymmetry is near 1, the signs and Vzz's axis say little.", "The line was fitted to shifts from −1.47 to +2.45 mm/s, so one outside that range may be further off.", "The remaining notes are on the crystal's structure and ground state.", "r²SCAN can choose the wrong magnetic order in a metal."], "structure": {"cell": {"a": 4.509, "b": 10.041, "c": 6.731}, "sites": [["Gd", "4c", 0, 0.0894, 0.25], ["Au", "4c", 0, 0.794, 0.25], ["Zn", "8f", 0, 0.378, 0.0602]], "relaxed_in": "r²SCAN", "starting_structure": "a calculated one from the Alexandria database"}, "values": {"sites": {"Au": {"isomer_shift_mm_per_s": null, "quadrupole_splitting_mm_per_s": 1.51, "Vzz_1e21_V_per_m2": 12.7, "asymmetry": 0.89, "Vzz_axis": "along b (towards a neighbouring Gd)", "contact_hyperfine_field_T": null}}}, "ground_state": {"method": "r²SCAN", "program": "dft", "energy_above_hull_meV_per_atom": 9, "magnetic_order": "ferromagnetic"}, "notes_on_the_results": {"notes": ["The parameters are for atoms at rest. Velocities are for the γ ray of 77.3 keV. The splitting has the sign of eQVzz, for the ground level's tabulated quadrupole moment Q of +547 mb (Stone, IAEA, INDC(NDS)-0833, 2021).", "At Au the isomer shift comes out as +4.68 mm/s.", "At Au the calculation gives a contact hyperfine field of −61.9 T, counted as positive along the crystal's net spin moment.", "By Löwdin's projections in the DFT code, Au's d orbitals hold 9.65 electrons, and dxy + dx²−y² − (dxz + dyz)/2 − dz² is +0.03, with z along the axis of Vzz. These counts move charge from anions to cations, so they compare only between sites with like neighbours, and to about 0.03 electron. A positive imbalance makes Vzz more positive, but uneven p orbitals, which aren't counted, often outweigh it.", "The isomer shift is against a source in Pt, from the density at the nucleus by a straight line that is fitted to the measured shifts of 12 sites. It misses those by nearly a fifth of their range, so the shift isn't given as a value."]}, "run_times": {"this_property": ["r²SCAN single point with electric field gradients (8 atoms, 2,592 k-points, spin-polarised): 2.3 min on 16 vCPUs (Intel Xeon).", "r²SCAN single point with electric field gradients on a coarser k-mesh as a check (8 atoms, 1,350 k-points, spin-polarised): 2.3 min on 4 vCPUs (Intel Xeon).", "r²SCAN single point (8 atoms, 768 k-points, spin-polarised): 77 s on 16 vCPUs (Intel Xeon).", "Together these used 66 vCPU-minutes."]}}